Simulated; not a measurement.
{"formula": "MgSO4", "space_group": "Cmcm", "property": "electric field gradients and quadrupole couplings", "method": {"name": "r²SCAN", "program": "dft", "known_error": "In our tests on 74 crystals, 83 quadrupole couplings of various elements lay typically 10% from the measured ones, and within 25% four times in five, though small ones can be far off."}, "notes": ["The gradients are for atoms at rest. Vzz is the tensor's principal value of largest size. A coupling is the size of eQVzz/h, for the isotope's tabulated quadrupole moment Q (Stone, IAEA, INDC(NDS)-0833, 2021). A site's number counts its element's sites in the structure's order.", "The remaining notes are on the crystal's structure and ground state.", "The gap in r²SCAN is typically 20 to 30% too narrow, by our tests."], "structure": {"cell": {"a": 5.183, "b": 7.9, "c": 6.464}, "sites": [["Mg", "4a", 0, 0, 0], ["S", "4c", 0, 0.3509, 0.25], ["O", "8f", 0, 0.2492, 0.0622], ["O", "8g", 0.2346, 0.4622, 0.25]], "relaxed_in": "r²SCAN", "starting_structure": "a measured one from the Crystallography Open Database"}, "values": {"sites": {"Mg": {"Vzz_1e21_V_per_m2": -1.56, "asymmetry": 0.3, "Vzz_axis": "towards a neighbouring O", "isotope": "25Mg", "quadrupole_coupling_size_MHz": 7.51, "highest_NQR_line_MHz": 2.21}, "S": {"Vzz_1e21_V_per_m2": 0.92, "asymmetry": 0.8, "isotope": "33S", "quadrupole_coupling_size_MHz": 1.54, "highest_NQR_line_MHz": 0.848}, "O1": {"Vzz_1e21_V_per_m2": 13.7, "asymmetry": 0.2, "isotope": "17O", "quadrupole_coupling_size_MHz": 8.49, "highest_NQR_line_MHz": 2.53}, "O2": {"Vzz_1e21_V_per_m2": 14.4, "asymmetry": 0.24, "isotope": "17O", "quadrupole_coupling_size_MHz": 8.89, "highest_NQR_line_MHz": 2.64}}}, "measured": ["The measured quadrupole coupling of its S atoms is 2.14 MHz, for ³³S, by solid-state NMR (quoted by Gerothanassis and Kridvin, Molecules, 2024).", "The measured asymmetry of the field gradient of its S atoms is 0.91, by solid-state NMR (quoted by Gerothanassis and Kridvin, Molecules, 2024)."], "ground_state": {"method": "r²SCAN", "program": "dft", "energy_above_hull_meV_per_atom": 0, "magnetic_order": "none"}, "run_times": {"this_property": ["r²SCAN single point with electric field gradients (12 atoms, 320 k-points): 4 s on 4 vCPUs (AMD EPYC)."]}}